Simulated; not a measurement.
{"formula": "NaCdAs", "space_group": "Pnma", "property": "spin–orbit splittings at the band edges", "method": {"name": "r²SCAN with spin–orbit coupling", "program": "dft", "known_error": "In our tests on 11 semiconductors with no atom heavier than tellurium, r²SCAN's split-off energies were typically 5% under the measured ones (in Carrier and Wei, arXiv:cond-mat/0403409), while its gaps are usually too narrow, and its spin splittings have had only one test against measurement (Sakano et al., arXiv:1205.3005)."}, "notes": ["The bands, and so the gap, were made self-consistent with spin–orbit coupling, with no atom moved."], "caution": "The crystal's structure or ground state is in some doubt; see the notes after the results.", "structure": {"cell": {"a": 7.549, "b": 4.461, "c": 8.071}, "sites": [["Na", "4c", 0.018, 0.25, 0.1741], ["Cd", "4c", 0.1507, 0.25, 0.5749], ["As", "4c", 0.2782, 0.25, 0.8912]], "relaxed_in": "r²SCAN", "starting_structure": "a measured one from the Crystallography Open Database"}, "values": {"r²SCAN_gap_without_the_coupling_eV": 0.09, "r²SCAN_gap_with_the_coupling_eV": 0.0}, "ground_state": {"method": "r²SCAN", "program": "dft", "energy_above_hull_meV_per_atom": 0, "magnetic_order": "none"}, "notes_on_the_results": {"notes": ["With the coupling any gap is under 0.05 eV in this functional, so there are no band edges to tell of.", "HSE06 with the coupling keeps a gap, of 0.13 eV.", "The remaining notes are on the crystal's structure and ground state.", "Learned potentials relaxed some other structures of this formula and put them higher, and DFT didn't calculate them, so one may still be lower.", "In r²SCAN, a gap as narrow as this crystal's is often half the real one, or less."]}, "run_times": {"this_property": ["r²SCAN+SOC single point with band energies (12 atoms, 108 k-points, with a search for the band edges over many further k-points): 23 s on 16 vCPUs (AMD EPYC)."]}}